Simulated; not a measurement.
{"formula": "Y8GeP3S4", "space_group": "R-3m", "property": "Bader charges", "method": {"name": "r²SCAN, with Bader's analysis of the density", "program": "our DFT code", "known_error": "In our tests on over 100 crystals, our DFT code's and VASP's mean charges of an element differed by 0.01 e in the median, and by about 0.3 e at most, in perchlorates, where our DFT code's match a calculation with all the electrons."}, "notes": ["A Bader charge is not an oxidation state: in a salt it's usually smaller, and in an alloy it also counts how the atoms share the space.", "Our own script averages the atoms' charges, and gives any maximum of the density on a bond between two like atoms of a non-metal or metalloid to those atoms.", "Electrons between the atoms, as in an electride, count as an atom's unless the density has a maximum there."], "values": {"mean_charges_e": {"Y": 1.8, "Ge": -2.09, "P": -2.0, "S": -1.58}, "mean_basin_volumes_Å3": {"Y": 15.3, "Ge": 32.1, "P": 30.3, "S": 28.5}}, "structure": {"cell": {"a": 7.982, "c": 19.531}, "sites": [["Y", "6c", 0, 0, 0.2531], ["Y", "18h", 0.166, 0.834, 0.5856], ["Ge", "3a", 0, 0, 0], ["P", "9e", 0.5, 0, 0], ["S", "3b", 0, 0, 0.5], ["S", "9d", 0.5, 0, 0.5]], "relaxed_in": "r²SCAN", "starting_structure": "a calculated one from the Alexandria database"}, "ground_state": {"method": "r²SCAN", "program": "our DFT code", "energy_above_hull_meV_per_atom": 7, "magnetic_order": "none"}, "run_times": {"this_property": ["Our DFT code, r²SCAN single point with Bader charges (16 atoms, 676 k-points): 10 s on 16 vCPUs (AMD EPYC)."]}}